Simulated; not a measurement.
{"formula": "BiCuS2", "space_group": "Pnma", "property": "point defect", "of": {"defect": "interstitial H"}, "method": {"name": "DD-RSH-CAM supercell at one k-point, with the atoms held where r²SCAN+rVV10 left them after a search in PBEsol, and corrected for its size", "program": "VASP 6.6.1, with our DFT code for the band gap and the permittivities, and pydefect 0.10.1 for the correction", "known_error": "Hydrogen's levels were 0.13 eV from measured ones on average in eight semiconductors."}, "notes": ["Charges from +1 to −1 were calculated, in a supercell of 64 atoms whose images lie 9.9 Å apart. There, at one mean-value k-point, away from Γ, VASP relaxed 13 defect structures with PBEsol, and then, with r²SCAN+rVV10, the best at each charge that the defect held. A relaxation stops, often at its first step in the second functional, once it is predicted to gain under 4 meV more in the first or 8 meV in the second, and that gain is counted. One that runs out of steps may have up to 50 meV left. The size correction (after Kumagai and Oba) uses a static permittivity of 17 to 38 by axis.", "Only its likeliest places were calculated, so a lower one may have been missed. Only the nearest neighbours are listed, so longer bonds may be left out.", "The remaining notes are on the crystal's structure and ground state.", "r²SCAN+rVV10 puts Cu's and Ag's filled d levels too high, so such a compound's gap is typically 0.6 to 1.1 eV too narrow, and can close.", "With spin–orbit coupling a gap in r²SCAN+rVV10 is usually too narrow, so it needn't be nearer the real one than the gap without."], "values": {"host_band_gap_eV": 1.47, "stable_charges": [1, -1], "further_charges_may_be_stable": true, "transition_levels": [{"charges": "+1/-1", "above_valence_band_eV": 0.99, "below_conduction_band_eV": 0.48}]}, "structure": {"cell": {"a": 6.18, "b": 3.891, "c": 14.362}, "sites": [["Bi", "4c", 0.2323, 0.25, 0.0623], ["Cu", "4c", 0.2443, 0.25, 0.8285], ["S", "4c", 0.1389, 0.25, 0.4011], ["S", "4c", 0.377, 0.25, 0.6804]], "relaxed_in": "r²SCAN+rVV10", "starting_structure": "a measured one from the Crystallography Open Database"}, "ground_state": {"method": "r²SCAN+rVV10", "program": "our DFT code", "energy_above_hull_meV_per_atom": 0, "magnetic_order": "none"}, "notes_on_the_results": {"notes": ["VASP then ran DD-RSH-CAM on three of the defect's structures and on the perfect cell, with the atoms held. Those are the states that were stable in r²SCAN or might become so, and the hybrid hasn't tested any other charge. The valence-band top is the perfect cell's highest level, moved by r²SCAN's step from its k-point to the true top, and the gap of 1.5 eV is DD-RSH-CAM's by our DFT code. These values leave out spin–orbit coupling, which narrows the ground state's gap by 0.17 eV. DD-RSH-CAM's share of exact exchange falls from 100% at short range to 8% at long range, which is the inverse of the crystal's electronic permittivity, and is half way between at 0.4 Å. In our tests DD-RSH-CAM gives Cu₂O its measured gap, but makes those of CuCl, CuBr and CuI 0.5 to 0.8 eV too wide.", "As the Fermi level rises through the gap, the defect's charge goes from +1 to −1. (+1/−1) lies 0.99 eV above the valence-band top and 0.48 eV below the conduction-band bottom. It takes more than one electron at once, but there the charge 0 lies 0.09 eV higher, so near that a negative U isn't shown.", "Counting from the valence-band top, the study from r²SCAN+rVV10's energies, in HSE06's gap of 1.3 eV, has (+1/−1) at 0.87 eV. That puts (+1/−1) 0.43 eV below HSE06's conduction-band bottom.", "At a charge of +1, it has 1 S at 1.39 Å, and one Cu atom has moved 0.8 Å away from it. At a charge of −1, it has 1 Bi at 1.94 Å."]}, "run_times": {"this_property": ["Our DFT code, r²SCAN DFPT permittivity and Born charges with their ground state (16 atoms, 80 k-points, 288-point k-mesh for the density and further k-points of its own for the field's response): 3.4 min on 16 vCPUs (AMD EPYC).", "Our DFT code, RPA@r²SCAN dielectric matrix at one q-point with its ground state (16 atoms, 4 k-points, 1,441 empty bands, 150 eV screening cutoff): 50 s on 16 vCPUs (AMD EPYC).", "Our DFT code, DD-RSH-CAM single point (16 atoms, 64 k-points): 1.7 min on 32 vCPUs (AMD EPYC).", "Our DFT code, DD-RSH-CAM's screened stand-in single point with band energies (16 atoms, 64 k-points, bands at 5 k-points): 3.0 min on 32 vCPUs (AMD EPYC).", "Our DFT code, r²SCAN single point, 2 runs (16 atoms): 7 s (24 k-points) and 14 s (112 k-points) on 4 vCPUs (AMD EPYC).", "Our DFT code, r²SCAN single point with band energies, 2 runs (16 atoms, 80 k-points): 9 s (bands at 52 k-points) and 12 s (bands at 103 k-points) on 16 vCPUs (AMD EPYC).", "Our DFT code, r²SCAN single point with band energies, 2 runs (16 atoms): 16 s (80 k-points, bands at 22 k-points) and 18 s (64 k-points, bands at 4 k-points) on 4 vCPUs (AMD EPYC).", "Our DFT code, HSE06 single point with band energies (16 atoms, 64 k-points, bands at 5 k-points): 2.5 min on 32 vCPUs (AMD EPYC).", "Our DFT code, r²SCAN DFPT Γ-point phonons, permittivity and Born charges with their ground state (16 atoms, 80 k-points, 288-point k-mesh for the density and further k-points of its own for the field's response): 4.0 min on 16 vCPUs (AMD EPYC).", "pydefect, finite-size charge corrections, 15 runs: 2 to 4 s each on 4 vCPUs, summing to 39 s.", "Its runs, timed or not, include those on the perfect crystal, and the semilocal search for the defect's structures."]}}